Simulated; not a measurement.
{"formula": "NaLi2PuBi2", "space_group": "P-3m1", "property": "Bader charges", "method": {"name": "r²SCAN+rVV10, with Bader's analysis of the density", "program": "our DFT code", "known_error": "In our tests on over 100 crystals, our DFT code's and VASP's mean charges of an element differed by 0.01 e in the median, and by about 0.3 e at most, in perchlorates, where our DFT code's match a calculation with all the electrons."}, "notes": ["A Bader charge is not an oxidation state: in a salt it's usually smaller, and in an alloy it also counts how the atoms share the space.", "Our own script averages the atoms' charges, and gives any maximum of the density on a bond between two like atoms of a non-metal or metalloid to those atoms.", "Electrons between the atoms, as in an electride, count as an atom's unless the density has a maximum there.", "The values leave out spin–orbit coupling.", "The remaining notes are on the crystal's structure and ground state.", "A partly filled 5f shell has several states in r²SCAN, and a calculation can end in one that is up to 0.1 eV per atom above the lowest, with another gap and another ranking of the magnetic orders. In our tests, r²SCAN's volumes for metals with moments on plutonium ran from 6% too small to 10% too large.", "The ground state's moments on plutonium are the spins alone, without the orbital moments that spin–orbit coupling brings. The real moments on plutonium, and their order, may be quite different, and in many such metals they vanish.", "DFT can miss strong correlation in the 5f bands of plutonium, so the real states at the Fermi level may be quite different.", "r²SCAN+rVV10 can give a metal moments that are too large, or that the real one lacks, and can choose the wrong order."], "caution": "The crystal's structure or ground state is in some doubt; see the notes after the results.", "values": {"mean_charges_e": {"Na": 0.78, "Li": 0.86, "Pu": 1.38, "Bi": -1.94}, "mean_basin_volumes_Å3": {"Na": 9.7, "Li": 4.0, "Pu": 25.8, "Bi": 52.4}}, "structure": {"cell": {"a": 4.768, "c": 7.535}, "sites": [["Na", "1a", 0, 0, 0], ["Li", "2d", "1/3", "2/3", 0.1626], ["Pu", "1b", 0, 0, 0.5], ["Bi", "2d", "1/3", "2/3", 0.7418]], "relaxed_in": "r²SCAN+rVV10", "starting_structure": "a calculated one from the Alexandria database"}, "ground_state": {"method": "r²SCAN+rVV10", "program": "our DFT code", "energy_above_hull_meV_per_atom": 0, "magnetic_order": "antiferromagnetic"}, "notes_on_the_results": {"notes": ["The remaining notes are on the crystal's structure and ground state.", "The ground state's bands, in r²SCAN+rVV10, touch or overlap only slightly, and that functional can close a real gap.", "Spin–orbit coupling takes the ground state's density of states at the Fermi level from 0.11 to 0.57 per eV per atom. So large a change may come from a sharp peak, and is then unreliable."]}, "run_times": {"this_property": ["Our DFT code, r²SCAN+rVV10 single point with Bader charges (12 atoms, 288 k-points, spin-polarised): 83 s on 16 vCPUs (Intel Xeon)."]}}